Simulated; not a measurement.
{"formula": "AgZn14Al", "space_group": "Amm2", "property": "optical response and colour of a metal", "method": {"name": "r²SCAN", "program": "dft", "known_error": "In our tests on 21 metals, its reflectance near 633 nm missed the measured one by 4 percentage points in the median, but by 19 to 28 in copper, TiN and AuAl₂, and in an earlier test by 38 in VN."}, "notes": ["The spectrum is that of independent particles, without local fields or spin–orbit coupling. The free electrons' damping isn't calculated, but taken as 0.1 eV. The transitions between bands are smeared by 0.1 eV, and their lifetimes, which would smooth peaks and dips, are left out.", "A reflectance is a flat surface's at normal incidence, and the colour is that of its mirror reflection in daylight. They and ε are means over polarisations. The film is free-standing and has that mean ε, and the sunlight is AM1.5G. The sphere is far smaller than the wavelength, and a value for a range is a mean over photon energy.", "The lowest plasmon is taken as the first energy at which ε₁ rises through zero with an ε₂ under 2, or under 5 if that zero is sharp. The strongest peak of energy loss can lie far higher. Over 8 eV ε₁ often grazes zero, so the plasmon can be many eV wide, and another zero could have counted. Its energy hasn't been tested against measurement."], "structure": {"cell": {"a": 9.877, "b": 5.252, "c": 9.122}, "sites": [["Ag", "2a", 0, 0, 0], ["Zn", "2b", 0.5, 0, 0.1663], ["Zn", "2b", 0.5, 0, 0.6663], ["Zn", "4c", 0.2557, 0, 0.8328], ["Zn", "4c", 0.2555, 0, 0.3331], ["Zn", "4d", 0, 0.2503, 0.2499], ["Zn", "4e", 0.5, 0.2501, 0.4167], ["Zn", "8f", 0.2535, 0.2494, 0.5833], ["Al", "2a", 0, 0, 0.4997]], "relaxed_in": "r²SCAN", "starting_structure": "a calculated one from the Alexandria database"}, "values": {"unscreened_plasma_energy_of_free_electrons_eV": 8.01, "least_unscreened_plasma_energy_over_polarisations_eV": 7.18, "polarisation_of_plasmon_and_onset": "along a", "lowest_plasmon_eV": 12.14, "interband_onset_eV": null, "reflectance_percent": {"450 nm": 85, "550 nm": 82, "633 nm": 79, "650 nm": 78}, "permittivity_at_633_nm": {"ε1": -33, "ε2": 50}, "interband_ε2": {"0.5 eV": 59, "0.75 eV": 18, "1 eV": 19, "1.25 eV": 31, "1.5 eV": 56, "2 eV": 46, "3 eV": 9.4, "5 eV": 1.8}, "plasmonic_quality_−ε1/ε2_at_633_nm": 0.65, "colour_CIELAB": {"L*": 93, "a*": -1, "b*": -2, "C*": 2}, "sunlight_absorbed_by_an_opaque_piece_percent": 21, "daylight_through_a_10_nm_film_percent": 7, "width_of_hyperbolic_range_eV": 0.0, "absorption_of_a_small_sphere_in_water_um2_per_um3": {"400 to 700 nm": 5.0, "700 to 1350 nm": 2.7}, "mean_interband_ε2_from_800_to_2500_nm": 31}, "ground_state": {"method": "r²SCAN", "program": "dft", "energy_above_hull_meV_per_atom": 28, "magnetic_order": "none"}, "notes_on_the_results": {"notes": ["The free electrons' plasma energy is 8.01 eV (9.4 along a, 7.2 along b and 7.3 along c). The plasmon is given for light polarised along a, where the crystal conducts best. With the transitions between bands, the lowest plasmon lies at 12.14 eV, where that polarisation's ε₁ rises through zero and ε₂, with the free electrons' part, is 0.79.", "Up to 8 eV, the mean ε₂ of the transitions between bands has a local peak of 60 at 1.6 eV. For light polarised along a, the ε₂ of the transitions between bands is already over 1 at 0.3 eV, the lowest energy that is looked at, so no onset is given. A clear window, in which it stays under 1 just above the plasmon, is looked for only where the plasmon lies under 5 eV.", "At 633 nm, depending on the polarisation, it reflects 85% along a, 77% along b and 77% along c, a contrast of 8 points.", "Between 0.5 and 5 eV, a small sphere of it in water absorbs with its most prominent peak at 1.16 eV, where its cross-section for each volume is 6.2 μm² per μm³ and ε is −2.3 + 14i for the polarisation that absorbs most. By 5 eV that cross-section has risen further, to 68. The sphere's plasmon needs ε₁ near −3.5 and a small ε₂.", "From 1.18 eV to 1.66 eV, ε₁ is negative for one polarisation and positive for another. But to count as hyperbolic it has to be larger in size than ε₂ in both, and no such range is 0.05 eV wide. Within that stretch it comes nearest at 1.32 eV, where ε is −42 + 57i along a, 20 + 29i along b and 22 + 36i along c."]}, "run_times": {"this_property": ["r²SCAN single point with independent-particle optics (16 atoms, 256 k-points, 169 bands, k·p interpolation between the k-points): 5.3 min on 4 vCPUs (AMD EPYC)."]}}